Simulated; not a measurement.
{"material": "amorphous B₆₂N₂₉C₉ at 3.236 g/cm³", "nominal_atomic_percent": {"B": 62.0, "C": 9.0, "N": 29.0}, "how_its_cells_were_made": "Learned potentials (NEPs) cooled 6 melts of about 100 atoms (starting temperature 4600 to 4900 K) at 10 to 43 K/ps, at the stated density. Of several coolings of each, the amorphous one of lowest energy was annealed by the learned potential PET-MAD. The amorphous ones were 6 from NEP89. VASP, in r²SCAN+rVV10 without spin, then relaxed each glass's atoms at 0 K. Springs hindered gas molecules from forming while it was hot. The density is an input. So fast a quench leaves far more dangling bonds than a real film has, and the composition may really crystallise or unmix.", "cell": "Number 5 of 6. One cell's values scatter about the glass's.", "atoms_in_the_cell": {"B": 61, "C": 9, "N": 29}, "structure": {"method": "A learned potential's quench, last relaxed in r²SCAN+rVV10 by our DFT code.", "cubic_cell_side_angstrom": 8.445, "positions_angstrom": {"B": [[3.44, 0.37, 7.28], [1.24, 7.68, 1.66], [7.86, 3.1, 2.37], [5.23, 4.05, 6.22], [7.13, 2.55, 5.57], [7.04, 7.87, 7.01], [4.69, 1.44, 6.02], [1.07, 5.6, 3.61], [0.71, 4.2, 7.16], [2.58, 4.46, 8.08], [7.21, 0.25, 4.3], [4.53, 1.85, 3.64], [6.37, 1.86, 4.07], [1.79, 7.72, 7.27], [0.77, 1.82, 2.12], [4.98, 8.34, 2.92], [6.13, 3.07, 1.75], [6.37, 1.02, 5.7], [0.09, 4.9, 4.76], [6.17, 7.75, 5.23], [7.54, 3.3, 4.05], [8.01, 0.24, 8.31], [7.87, 1.89, 1.1], [1.14, 5.14, 1.79], [3.24, 6.67, 0.62], [5.36, 0.67, 7.28], [2.4, 4.33, 6.25], [1.0, 6.15, 7.86], [3.82, 3.33, 1.74], [6.63, 2.95, 7.89], [2.75, 2.02, 5.02], [0.91, 3.02, 0.95], [7.82, 1.22, 6.79], [7.43, 4.88, 0.61], [7.61, 0.07, 2.5], [1.97, 6.44, 5.04], [5.03, 4.85, 0.08], [1.93, 4.16, 3.04], [5.85, 1.35, 1.15], [0.42, 2.77, 5.18], [8.15, 7.05, 5.79], [3.83, 8.17, 4.56], [4.25, 2.5, 8.04], [0.72, 0.85, 5.79], [1.25, 0.19, 3.97], [0.84, 2.81, 3.48], [2.13, 1.94, 7.36], [4.66, 6.78, 6.89], [4.36, 5.79, 4.79], [5.58, 7.24, 0.68], [6.91, 5.11, 6.7], [3.33, 7.39, 3.05], [2.18, 2.72, 2.35], [2.75, 5.17, 3.91], [6.37, 7.52, 3.38], [4.88, 3.49, 3.82], [7.52, 6.58, 2.29], [4.97, 5.52, 2.41], [7.9, 6.84, 8.23], [3.49, 0.69, 1.31], [6.67, 5.05, 4.28]], "C": [[8.05, 2.22, 8.04], [3.5, 1.9, 2.34], [0.69, 0.35, 2.54], [1.01, 2.89, 7.91], [5.29, 5.35, 7.09], [1.38, 1.72, 4.54], [0.78, 7.71, 0.12], [8.12, 5.25, 7.73], [2.96, 2.92, 6.19]], "N": [[5.6, 1.83, 8.19], [1.14, 6.7, 6.34], [7.21, 0.62, 1.16], [7.45, 5.72, 5.39], [6.64, 3.55, 6.52], [0.88, 4.06, 5.74], [0.03, 4.2, 1.48], [1.94, 0.61, 6.64], [4.78, 7.19, 5.37], [3.9, 1.15, 4.85], [7.0, 6.51, 0.91], [0.58, 6.39, 2.4], [4.97, 3.97, 2.46], [6.25, 3.98, 0.51], [5.64, 7.72, 7.65], [4.35, 2.82, 6.54], [4.64, 6.06, 0.99], [2.78, 7.7, 1.67], [3.78, 3.78, 0.28], [2.03, 5.56, 0.44], [3.24, 1.38, 8.33], [3.01, 5.41, 5.38], [6.4, 5.96, 3.11], [2.45, 7.7, 4.29], [3.88, 6.0, 3.33], [3.31, 7.33, 7.62], [4.95, 0.15, 1.45], [0.06, 8.21, 4.89], [5.25, 4.53, 4.78]]}}, "density": {"method": "It's an input.", "g_per_cm3": 3.24}, "pressure": {"method": "The static pressure at that density, in r²SCAN+rVV10 by our DFT code.", "known_error": "It was within 1.5 GPa of VASP's in 19 films. It depends on the quench, and isn't a prediction of a deposited film's stress.", "caution": "Some of these results are doubtful; see the notes after them.", "gpa": 23.6, "notes_on_the_results": {"caution": ["At this density the quenched network is strongly compressed, so the values below aren't those of a film that is free of stress."]}}, "thermal_conductivity": {"method": "Calculated by the harmonic theory of Allen and Feldman, in r²SCAN+rVV10 without spin, by our plane-wave PAW DFT code. That relaxed the cell's atoms again at its volume, to 0.003 eV/Å, and found its force constants by perturbation theory, at 500 eV and the k-point (¼, ¼, ¼). They were interpolated to 4×4×4 wavevectors, with the long-ranged forces of the Born charges. A mode's diffusivity sums its couplings to the others by the heat flux, and we gave that sum's delta function a Gaussian's standard deviation of 2.6 meV, which is four spacings of the lower half of the modes. The modes have Bose–Einstein statistics, and the structure is frozen at every temperature. Anharmonicity, the long free paths of sound waves, any electrons' heat and a film's interfaces are left out.", "known_error": "It failed its check, and can read far too low. For 17 films of silicon nitride, silicon and carbon at room temperature, it gave a median 0.7 of the measured value, and 0.4 to 1.0 for eight in ten. It told them apart no better than one constant does. Hydrogenated silicon came out at a third of the measured value, and a bulk diamond-like carbon at under a tenth. Three carbon films read 0.8 to 1.5 at room temperature, and 0.4 to 0.9 at 100 K.", "cautions": ["Some of these results are doubtful; see the notes after them."], "at_300_k_w_per_m_k": 2.35, "along_x_y_and_z_at_300_k_w_per_m_k": [2.33, 2.37, 2.36], "by_temperature_w_per_m_k": {"100 K": 0.502, "150 K": 0.999, "200 K": 1.51, "250 K": 1.97, "300 K": 2.35, "400 K": 2.92, "500 K": 3.29, "600 K": 3.53}, "notes_on_the_results": {"cautions": ["In this cell, halving or doubling the Gaussian changes the value at 300 K by 16%.", "In this cell, halving or doubling the Gaussian changes the value at 100 K by 48%."]}}, "dielectric_response": {"method": "Perturbation theory in r²SCAN+rVV10 by our DFT code, on a shifted 2×2×2 mesh, with the ions' part from the harmonic modes at Γ. One soft mode can dominate that part in a cell.", "known_error": "These weren't checked against measurements, and defect levels in a quenched cell's gap can inflate them. In 16 cells the electronic constant was a median 7% above that of a method in VASP, and the static one 11%.", "electronic_dielectric_constant": 8.53, "static_dielectric_constant": 13.9, "mean_born_charges_e": {"B": 1.33, "C": -1.78, "N": -2.24}}, "run_times": ["r²SCAN+rVV10 relaxation, perturbation theory with a field and Allen–Feldman sums in our DFT code (99 atoms): 292 s on 16 vCPUs (AMD EPYC)."]}